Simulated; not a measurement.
{"formula": "Zn3Al4", "space_group": "C2/m", "property": "electric field gradients and quadrupole couplings", "method": {"name": "r²SCAN", "program": "dft", "known_error": "In our tests on 74 crystals, 83 quadrupole couplings of various elements lay typically 10% from the measured ones, and within 25% four times in five, though small ones can be far off."}, "notes": ["The gradients are for atoms at rest. Vzz is the tensor's principal value of largest size. A coupling is the size of eQVzz/h, for the isotope's tabulated quadrupole moment Q (Stone, IAEA, INDC(NDS)-0833, 2021). A site's number counts its element's sites in the structure's order."], "caution": "Some of these results are doubtful; see the notes after them.", "values": {"sites": {"Zn1": {"Vzz_1e21_V_per_m2": -4.04, "asymmetry": 0.77, "isotope": "67Zn", "quadrupole_coupling_size_MHz": 11.9, "highest_NQR_line_MHz": 3.28}, "Zn2": {"Vzz_1e21_V_per_m2": -2.49, "asymmetry": 0.67, "isotope": "67Zn", "quadrupole_coupling_size_MHz": 7.34, "highest_NQR_line_MHz": 2.05}, "Al1": {"Vzz_1e21_V_per_m2": -0.52, "asymmetry": 0.4, "Vzz_axis": "along its bonds to Al and Zn", "isotope": "27Al", "quadrupole_coupling_size_MHz": 1.86, "highest_NQR_line_MHz": 0.541}, "Al2": {"Vzz_1e21_V_per_m2": 0.31, "asymmetry": 0.96, "Vzz_axis": "at 47° to its shortest bond (to Zn)", "isotope": "27Al", "quadrupole_coupling_size_MHz": 1.09, "highest_NQR_line_MHz": 0.291}}}, "structure": {"cell": {"a": 12.716, "b": 2.83, "c": 6.845, "beta": 116.55}, "sites": [["Zn", "2a", 0, 0, 0], ["Zn", "4i", 0.2236, 0, 0.1497], ["Al", "4i", 0.0793, 0, 0.7092], ["Al", "4i", 0.3645, 0, 0.6035]], "relaxed_in": "r²SCAN", "starting_structure": "a calculated one from the Alexandria database"}, "ground_state": {"method": "r²SCAN", "program": "dft", "energy_above_hull_meV_per_atom": 70, "magnetic_order": "none"}, "notes_on_the_results": {"notes": ["By Löwdin's projections, Al1's p orbital along the axis of Vzz holds 0.93 electrons, and the two across it 0.82 each on average; Al2's p orbital along the axis of Vzz holds 0.91 electrons, and the two across it 0.74 each on average. These counts move charge from anions to cations, so they compare only between sites with like neighbours, and to about 0.03 electron. In our tests an imbalance of under 0.2 electron followed the gradient poorly.", "At Zn1 and Zn2, a coarser mesh of k-points may change the gradient by up to a quarter, or by 0.04 × 10²¹ V/m² where it is small.", "Where the asymmetry is near 1, Vzz's sign and axis say little."]}, "run_times": {"this_property": ["r²SCAN single point with electric field gradients, 2 runs (7 atoms): 15 s (1,800 k-points) and 18 s (3,600 k-points) on 16 vCPUs (AMD EPYC).", "r²SCAN single point (7 atoms, 864 k-points): 7 s on 16 vCPUs (AMD EPYC).", "Together these used 11 vCPU-minutes."]}}